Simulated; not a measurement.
{"formula": "CaAg2(SeO3)2", "space_group": "C2/m", "property": "refractive index and optical absorption", "method": {"name": "r²SCAN by independent particles, moved to HSE06's gap, without excitons, local fields, phonons or spin–orbit coupling", "program": "dft", "known_error": "In our tests on 54 crystals with direct gaps over 1.2 eV, it missed the refractive index measured below the gap by 3% on average, while Abbe numbers were about a quarter too high, and absorption near the edge was often only half the measured."}, "notes": ["Local fields, which are strong in a molecule or a molecular ion, would lower the index most along its bonds, and can halve the birefringence.", "The onsets share the error of HSE06's gap. In our tests on 80 compounds of Cu or Ag, HSE06 missed the measured gap by 0.35 eV on average, and was usually too narrow.", "The remaining notes are on the crystal's structure and ground state.", "r²SCAN puts Cu's and Ag's filled d levels too high, so such a compound's gap is typically 0.8 to 1.5 eV too narrow, and can close."], "values": {"refractive_index_at_long_wavelengths": 2.01, "electronic_permittivity": 4.03, "refractive_index_at_589_nm": 2.06, "refractive_index_at_589_nm_by_polarisation": {"at 27° from c": 1.95, "along b": 2.06, "at 54° from a": 2.17}, "birefringence_at_long_wavelengths": 0.2, "birefringence_at_589_nm": 0.218, "abbe_number": 25, "onset_of_direct_absorption_at_1_per_μm_eV": 3.78, "onset_above_band_gap_eV": 0.18, "onset_of_direct_absorption_at_10_per_μm_eV": 4.55, "direct_absorption_at_589_nm_per_μm": 0, "efficiency_of_an_ideal_solar_cell_0.5_μm_thick_by_direct_absorption_percent": 0.3}, "structure": {"cell": {"a": 8.787, "b": 5.734, "c": 7.022, "beta": 116.57}, "sites": [["Ag", "4i", 0.1767, 0, 0.6019], ["Ca", "2a", 0, 0, 0], ["Se", "4i", 0.4219, 0, 0.2535], ["O", "4i", 0.2744, 0, 0.9989], ["O", "8j", 0.0565, 0.2702, 0.2784]], "relaxed_in": "r²SCAN", "starting_structure": "a calculated one from the Alexandria database"}, "ground_state": {"method": "r²SCAN", "program": "dft", "energy_above_hull_meV_per_atom": 78, "magnetic_order": "none"}, "notes_on_the_results": {"notes": ["Every transition is moved up by 1.00 eV, which makes the least direct gap 3.71 eV, as in HSE06. The band gap in HSE06 is 3.60 eV, and without phonons nothing is absorbed between the two.", "The transition across r²SCAN's least direct gap, at Γ, is weak: its Kane energy 2|p|²/m is 0.54 eV, as a mean over polarisations. The first transition at that point whose mean Kane energy is 1 eV or more lies 2.58 eV higher.", "Some polarisation reaches 1 per μm at 3.72 eV, and at 4.15 eV all of them do, a spread of 0.43 eV. The first polarisation lies at 6° from c and the last at 5° from a, 65° apart.", "Up to 11 eV, the mean ε₂, smoothed by 0.1 eV, has peaks of 2.0 at 4.8 eV, 4.7 at 6.0 eV, 4.2 at 6.8 eV and 3.3 at 9.0 eV."]}, "run_times": {"this_property": ["HSE06 single point with band energies (11 atoms, 60 k-points, bands at 4 k-points): 15 s on 16 vCPUs (AMD EPYC).", "r²SCAN single point with independent-particle optics (11 atoms, 120 k-points, 60-point k-mesh for the optics, 98 bands, k·p interpolation between the k-points): 50 s on 4 vCPUs (AMD EPYC).", "r²SCAN single point with independent-particle optics (11 atoms, 120 k-points, 1 k-point for the optics, 24 empty bands): 19 s on 4 vCPUs (AMD EPYC).", "Together these used 8.6 vCPU-minutes."]}}